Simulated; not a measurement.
{"compound": "Al2(C6H14NO)2(tBu)4", "formula": "C28H64Al2N2O2", "g_per_mol": 514.8, "ligands_with_charges_guessed_from_their_bond_lengths": {"C6H14NO": "CC(C)(C)NCC[O-], bound by 1 O to 2 metal atoms in the start", "tBu": "C[C-](C)C, bound by 1 C in the start"}, "crystal": "This packing is hypothetical. The start is the measured structure of Ga2(C6H14NO)2(tBu)4 (at 153 K, Willner et al., 2008, doi:10.1039/b811792f; COD 7004760), with its Ga replaced by Al. A real crystal of the compound, if there is one, may pack or join in another way, which would probably make it less volatile. As it's used here, it's in P2_1/c and is made of molecules, with 2 C28H64Al2N2O2 in a primitive cell.", "method": "Plane-wave PAW DFT in VASP 6.6.1, at 520 eV, without spin–orbit coupling. rev-vdW-DF2 relaxed the crystal, with its cell and in its starting symmetry unless a mode at Γ proved clearly unstable, and the free molecule. r²SCAN-D4, r²SCAN+rVV10 and, in all but the dearest crystals, PBE0-D4 are single points on those structures. The compound is taken to stay this crystal and to evaporate whole: melting, other crystal forms, the loss of a ligand and decomposition weren't calculated, so a value doesn't show that it can be sublimed. Each molecule is in a cube that keeps it over 9 Å from its images, with a dipole correction. The crystal's k-mesh is 2×2×1 for its energies, in a primitive cell of 8.9×11.1×17.0 Å, and repeats over at least 10.5 Å for its relaxation. PBE0's exact exchange is cut off at 7 Å in both phases. No other size of molecule was tried in the vapour. Its vibrations weren't calculated, so it has no vapour pressure, and the crystal's stability is untested.", "known_errors": ["In a check against measurements, rev-vdW-DF2 met our marks for enthalpies and temperatures, but missed our mark for changes between like compounds. They're mostly halides, carbonyls, cyclopentadienyls and β-diketonates, with no amide or alkoxide. Some vibrations, single points and gases' shapes were redone after its first scores.", "On 69 measured crystals the enthalpy's mean error was 13% in rev-vdW-DF2, 13% in r²SCAN-D4, 19% in r²SCAN+rVV10 and 11% in PBE0-D4, with biases of +8%, +3%, +17% and +3%. Part of that is the measurements', as two of one compound differ by 13% on average, in the 39 that have several. In rev-vdW-DF2 the change between 92 like pairs was off by 14 kJ/mol (81% of its mean size), with the right sign in 40 of the 53 changes of 10 kJ/mol or more.", "On 29, the kelvins at which a measured pressure is reached were off by 8%, 12%, 8% and 12%, in that order of methods, and the pressures by a mean 1.0, 1.6, 1.0 and 1.7 powers of ten. For the 16 metal-organics, hypothetical packings included, log10 of the calculated pressure over the measured one averaged +1.2, +1.9, +0.1 and +2.4, and 9 M(acac)3's entropies of sublimation were 12 to 20% too high, which r²SCAN+rVV10's high enthalpies offset.", "Hypothetical packings were off by 24% in 25 enthalpies and 15% in 6 temperatures, in rev-vdW-DF2. The worst temperature, ZrBr4's, was off by -44%.", "A second DFT program, our DFT code, repeated 44 early crystals' static energies on the same structures. It differed by a mean 1.5% in r²SCAN+rVV10, but was always lower in rev-vdW-DF2: by 4 to 7% for compounds with carbon, and by up to 18% for halides.", "In small crystals, 680 eV (six tested) or finer grids (five) moved the static energies by 0.6% at most. Another 3 Å on the least vacuum and the mesh's least repeat (eleven) moved them by up to 0.3%, or 2% in SbI3. A larger cell for the vibrations moved six crystals' entropies by up to 1.6%, and their lowest optical modes by up to 7%, but in 39 whose first cell had forces of over 0.04 eV/Å it moved the entropy by up to 6%, and in 17 of those a low mode by 10 to 58%. ", "For a random 30 early molecules of over 35 atoms, a longer search of the gas's shapes, from another seed, gained at most 0.6 kJ/mol (0.3% of the static energy). "], "spin": {"net_unpaired_electrons": "0", "about": "No other spin of the crystal's own molecule was calculated. The monomer's spin was chosen separately."}, "sublimation": [{"change": "Al2(C6H14NO)2(tBu)4, crystal → Al2(C6H14NO)2(tBu)4, gas", "static_energy_kJ_per_mol": {"rev-vdW-DF2": 166.3, "r²SCAN-D4": 143.1, "r²SCAN+rVV10": 170.0, "PBE0-D4": 130.3, "range": "39.7 kJ/mol, 26% of their mean size"}, "enthalpy_at_298_K_kJ_per_mol_guessed_as_2RT_less": {"rev-vdW-DF2": 161.3, "r²SCAN-D4": 138.1, "r²SCAN+rVV10": 165.0, "PBE0-D4": 125.3, "range": "39.7 kJ/mol, 27% of their mean size"}}, {"change": "1/2 Al2(C6H14NO)2(tBu)4, crystal → AlC14H32NO (the monomer), gas", "static_energy_kJ_per_mol": {"rev-vdW-DF2": 115.9, "r²SCAN-D4": 105.2, "r²SCAN+rVV10": 119.2, "PBE0-D4": 97.9, "range": "21.3 kJ/mol, 19% of their mean size"}, "enthalpy_at_298_K_kJ_per_mol_guessed_as_2RT_less": {"rev-vdW-DF2": 111.0, "r²SCAN-D4": 100.3, "r²SCAN+rVV10": 114.3, "PBE0-D4": 92.9, "range": "21.4 kJ/mol, 20% of their mean size"}}], "parts_of_the_first_static_energy_kJ_per_mol": {"parting_the_rigid_molecules_in_rev-vdW-DF2": 174.8, "their_relaxing_in_the_gas_in_rev-vdW-DF2": -8.6, "the_D4_term_of_r²SCAN-D4": 102.7, "the_D4_term_of_PBE0-D4": 154.0}, "in_rev-vdW-DF2": {"mean_bonds_Å": {"relaxed_crystal": {"Al–O": 1.877, "Al–C": 2.022}, "gas": {"Al–O": 1.881, "Al–C": 2.024}}, "crystal": {"density_g_per_cm3": 1.032, "short_contacts_between_molecules_Å": {"H···H": 2.14, "C···H": 2.83, "C···C": 3.55}, "space_group": "P2_1/c", "hall_symbol": "-P 2ybc", "cell_Å_and_degrees": [11.114, 17.041, 8.856, 90.0, 99.006, 90.0], "fractional_sites": "Al 0.6032 0.9509 0.0589; O 0.4549 0.9465 0.9245; N 0.2401 0.8272 0.6559; C 0.0356 0.8871 0.6182; C 0.1539 0.8820 0.3984; C 0.0758 0.7583 0.5010; C 0.5789 0.7956 0.1824; C 0.4925 0.9002 0.3285; C 0.7161 0.8820 0.3573; C 0.7065 0.9224 0.7802; C 0.8147 0.0250 0.9519; C 0.8444 0.8847 0.0161; C 0.3123 0.8964 0.7074; C 0.3920 0.8777 0.8589; C 0.1280 0.8399 0.5432; C 0.5975 0.8804 0.2415; C 0.7487 0.9455 0.9484; H 0.2938 0.7871 0.6113; H 0.0649 0.9482 0.6431; H 0.0202 0.8590 0.7256; H 0.9480 0.8897 0.5406; H 0.1941 0.9406 0.4242; H 0.2170 0.8471 0.3409; H 0.0692 0.8903 0.3167; H 0.0571 0.7270 0.6036; H 0.1400 0.7232 0.4453; H 0.9901 0.7629 0.4199; H 0.5824 0.7549 0.2810; H 0.6501 0.7760 0.1167; H 0.4897 0.7869 0.1097; H 0.4883 0.8565 0.4211; H 0.4030 0.8995 0.2543; H 0.5040 0.9584 0.3834; H 0.7080 0.8420 0.4544; H 0.7366 0.9408 0.4071; H 0.7955 0.8622 0.3071; H 0.7854 0.9218 0.7173; H 0.6385 0.9631 0.7199; H 0.6667 0.8629 0.7696; H 0.8930 0.0209 0.8885; H 0.7556 0.0725 0.8980; H 0.8520 0.0438 0.0692; H 0.8070 0.8247 0.0191; H 0.8876 0.9000 0.1331; H 0.9184 0.8821 0.9456; H 0.3698 0.9190 0.6249; H 0.2494 0.9442 0.7271; H 0.4604 0.8328 0.8423; H 0.3341 0.8538 0.9385"}, "gas": {"Al2(C6H14NO)2(tBu)4": {"search": "The learned potential OrbMol-v2 relaxed 40 shaken starts, with any groups turned, and no other isomer tried. DFT relaxed the shape that it has in the crystal's start, and the potential's lowest. The second ended lower, by 1.0 kJ/mol.", "ligand_atoms_at_bonding_distance": "Al has 2 C and 2 O (×2)", "dipole_D": 0.17, "structure_Å": "Al -0.677 -0.882 0.933; Al 0.698 0.969 -0.852; O -1.018 0.591 -0.189; O 1.043 -0.500 0.276; N -3.373 2.961 -1.750; N 3.312 -3.068 1.637; C -2.387 4.484 -3.490; C -4.003 2.653 -4.107; C -4.788 4.618 -2.771; C 2.270 -4.734 3.205; C 3.916 -3.011 4.021; C 4.678 -4.850 2.506; C -2.370 0.161 3.033; C 0.048 0.663 3.360; C -0.816 -1.606 3.836; C -2.504 -2.142 -0.955; C -0.485 -3.517 -0.433; C -2.332 -3.349 1.206; C 2.686 0.333 -2.835; C 0.554 -0.899 -3.162; C 0.703 1.491 -3.800; C 2.540 2.395 0.867; C 1.980 3.647 -1.210; C 0.319 3.524 0.610; C -2.243 2.051 -1.690; C 2.222 -2.110 1.666; C -2.218 1.370 -0.331; C 2.231 -1.302 0.376; C -3.612 3.672 -3.029; C 3.518 -3.907 2.842; C -0.944 -0.407 2.881; C -1.527 -2.555 0.164; C 1.149 0.455 -2.754; C 1.406 2.720 -0.125; H -3.289 3.657 -1.001; H 3.200 -3.685 0.825; H -1.525 3.833 -3.706; H -2.085 5.209 -2.715; H -2.615 5.046 -4.409; H -3.165 1.989 -4.369; H -4.845 2.035 -3.760; H -4.306 3.176 -5.027; H -4.538 5.348 -1.983; H -5.673 4.050 -2.448; H -5.041 5.182 -3.681; H 1.417 -4.089 3.465; H 1.971 -5.378 2.361; H 2.470 -5.382 4.072; H 3.086 -2.365 4.346; H 4.769 -2.373 3.746; H 4.204 -3.631 4.883; H 4.426 -5.486 1.640; H 5.581 -4.273 2.257; H 4.901 -5.512 3.355; H -2.583 0.386 4.099; H -3.147 -0.547 2.695; H -2.508 1.102 2.476; H -0.169 0.947 4.410; H 0.000 1.585 2.761; H 1.092 0.307 3.331; H -0.969 -1.269 4.882; H 0.183 -2.072 3.796; H -1.561 -2.390 3.638; H -2.944 -3.042 -1.430; H -2.017 -1.556 -1.750; H -3.347 -1.544 -0.565; H -0.991 -4.391 -0.895; H 0.126 -3.049 -1.220; H 0.199 -3.916 0.337; H -3.103 -2.739 1.705; H -1.687 -3.781 1.988; H -2.855 -4.195 0.714; H 2.991 0.064 -3.868; H 3.202 1.274 -2.585; H 3.085 -0.453 -2.172; H 0.876 -1.169 -4.190; H 0.881 -1.716 -2.500; H -0.549 -0.890 -3.161; H 1.065 1.191 -4.806; H -0.395 1.565 -3.868; H 1.099 2.499 -3.601; H 2.947 3.329 1.309; H 2.205 1.758 1.700; H 3.385 1.884 0.371; H 2.795 3.181 -1.785; H 1.209 3.975 -1.927; H 2.396 4.563 -0.742; H 0.762 4.423 1.086; H -0.182 2.952 1.406; H -0.461 3.883 -0.085; H -2.345 1.284 -2.475; H -1.253 2.546 -1.849; H 2.355 -1.429 2.521; H 1.212 -2.574 1.778; H -3.095 0.713 -0.218; H -2.252 2.131 0.470; H 3.116 -0.646 0.345; H 2.280 -1.987 -0.492"}, "AlC14H32NO (the monomer)": {"search": "The learned potential OrbMol-v2 relaxed 64 shaken starts, with its groups turned and its ligands swung about the metal. DFT relaxed the shape that it has in the crystal's start, and the potential's lowest. The second ended lower, by 93.2 kJ/mol.", "net_unpaired_electrons": 0, "ligand_atoms_at_bonding_distance": "Al has 2 C and 1 N and 1 O", "dipole_D": 5.92, "structure_Å": "Al -0.421 -0.518 -0.312; O 0.455 -1.593 -1.424; N 1.349 0.628 -0.244; C 2.842 2.544 0.321; C 2.255 0.841 2.074; C 0.502 2.408 1.204; C 0.153 -2.470 1.806; C -2.159 -2.360 0.910; C -1.407 -0.660 2.562; C -1.055 1.570 -2.291; C -2.558 -0.398 -2.200; C -2.757 1.390 -0.471; C 1.752 -1.203 -1.785; C 2.375 -0.379 -0.654; C 1.752 1.599 0.846; C -0.957 -1.503 1.362; C -1.763 0.599 -1.331; H 1.173 1.215 -1.075; H 3.767 2.006 0.067; H 2.496 3.088 -0.574; H 3.092 3.291 1.089; H 3.205 0.323 1.882; H 1.516 0.105 2.419; H 2.427 1.558 2.891; H 0.115 2.952 0.328; H -0.296 1.757 1.590; H 0.743 3.148 1.981; H -0.209 -3.128 2.623; H 1.045 -1.946 2.192; H 0.482 -3.117 0.977; H -1.919 -2.994 0.038; H -3.035 -1.744 0.649; H -2.473 -3.040 1.730; H -0.582 -0.078 3.006; H -1.801 -1.314 3.369; H -2.210 0.048 2.299; H -1.789 2.065 -2.961; H -0.331 1.053 -2.946; H -0.525 2.384 -1.763; H -3.271 0.147 -2.854; H -1.896 -0.995 -2.849; H -3.150 -1.100 -1.592; H -2.266 2.154 0.154; H -3.333 0.733 0.202; H -3.493 1.921 -1.111; H 1.747 -0.593 -2.719; H 2.393 -2.084 -1.984; H 2.568 -1.032 0.209; H 3.320 0.097 -0.967"}}}, "run_times": ["r²SCAN single point on a molecule, to choose its spin, in VASP (98 atoms): 64 s on 32 vCPUs (AMD EPYC).", "rev-vdW-DF2 relaxation of a crystal and its cell in VASP (196 atoms): 2,327 s on 16 vCPUs (Intel Xeon).", "single points on a crystal, up to r²SCAN+rVV10, in VASP (196 atoms): 1,120 s on 16 vCPUs (AMD EPYC).", "single points on a crystal, up to PBE0, in VASP (196 atoms): 5,572 s on 16 vCPUs (AMD EPYC).", "rev-vdW-DF2 single point on a molecule in its crystal's shape, in VASP (98 atoms): 235 s on 32 vCPUs (AMD EPYC).", "a search of a molecule's shapes, with the learned potential OrbMol-v2, 3 runs (49 to 98 atoms): 231 to 822 s each on 8 vCPUs (AMD EPYC, Intel Xeon).", "rev-vdW-DF2 relaxation of a molecule in VASP, 2 runs (98 atoms): 1,058 to 1,407 s each on 32 vCPUs (AMD EPYC).", "single points on a molecule, up to r²SCAN+rVV10, in VASP (98 atoms): 721 s on 32 vCPUs (AMD EPYC).", "single points on a molecule, up to PBE0, in VASP (98 atoms): 1,343 s on 32 vCPUs (AMD EPYC).", "r²SCAN single point on a molecule, to choose its spin, in VASP (49 atoms): 117 s on 16 vCPUs (AMD EPYC).", "rev-vdW-DF2 relaxation of a molecule in VASP, 2 runs (49 atoms): 285 to 855 s each on 16 vCPUs (AMD EPYC).", "single points on a molecule, up to r²SCAN+rVV10, in VASP (49 atoms): 295 s on 16 vCPUs (AMD EPYC).", "single points on a molecule, up to PBE0, in VASP (49 atoms): 209 s on 16 vCPUs (Intel Xeon)."]}